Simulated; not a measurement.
{"formula": "CuGaSeS", "space_group": "I2_12_12_1", "property": "lattice thermal conductivity", "of": {"temperature_K": 600}, "method": {"name": "the phonons' Boltzmann equation with three-phonon, four-phonon and isotope scattering, and wave-like tunnelling between branches, on forces from r²SCAN", "program": "The DFT code, phono3py 4.13 and FourPhonon 1.3, with our own scripts for the force constants", "known_error": "In our test of r²SCAN near 300 K on 7 crystals with such strongly damped phonons, it was typically a factor of 1.4 from the measured value, and mostly too low."}, "notes": ["Se and S are ordered here on sites with like surroundings, over which a real sample may mix them at random. The conductivity is the ordered model's. Scattering by disorder is left out, so the disordered alloy's may be several times lower, above all where it mixes unlike masses.", "The conductivity is a mean over directions, for the perfect lattice as it is at 0 K, whether or not that survives to this temperature.", "The force constants were fitted to the forces in 178 randomly displaced supercells, with Born charges found by perturbation theory with r²SCAN.", "The strongest bonds set the cubic forces' share, which says little of a loosely held atom.", "The carriers' medians are weighted by the heat that each mode carries, and that of the free path needn't be the product of the other two. These medians follow whichever modes still carry the heat, so more scattering can raise them.", "Branches are counted from the lowest at each wavevector.", "The phonons' mesh has 1,210 wavevectors, and a listed mode's share of the heat is that of all its equivalent wavevectors together. The modes nearest Γ also stand for the longer waves that the mesh misses, so their shares, and those of the lowest frequencies, depend on the mesh. The four-phonon rates are sampled at random, so the lifetime and share of a mode that is scattered mostly that way can be far off.", "Tunnelling between branches is in the conductivity, and is left out of the shares of the heat and of the medians.", "The grains' walls are taken to scatter every phonon. The values by axis within one grain have the bulk crystal's tunnelling.", "Wavevectors q are in the reciprocal axes of the conventional cell.", "The remaining notes are on the crystal's structure and ground state.", "r²SCAN puts Cu's and Ag's filled d levels too high, so such a compound's gap is typically 0.6 to 1.1 eV too narrow, and can close."], "caution": "Some of these results are doubtful; see the notes after them.", "values": {"conductivity_W_per_m_K": 3.1, "conductivity_by_axis_W_per_m_K": {"a": 3.0, "b": 3.2, "c": 3.1}, "isotopically_pure_conductivity_W_per_m_K": 3.1, "conductivity_in_100_nm_grains_W_per_m_K": 1.8, "conductivity_by_axis_within_one_100_nm_grain_W_per_m_K": {"a": 1.8, "b": 1.9, "c": 1.8}, "frequency_below_which_heat_is_carried_in_100_nm_grains_cm-1": {"50%": 46, "90%": 87}, "percent_of_heat_by_the_lowest_three_branches_in_100_nm_grains": 86, "lattice_thermal_diffusivity_mm2_per_s": 1.5, "isochoric_heat_capacity_MJ_per_m3_K": 2.02, "heat_carriers": {"median_free_path_nm": 68, "median_speed_km_per_s": 2.5, "median_lifetime_ps": 25, "percent_of_heat_capacity_that_carries_half_the_heat": 0.37}, "frequency_below_which_heat_is_carried_cm-1": {"50%": 35, "90%": 65}, "percent_of_heat_by_frequency_cm-1": {"0 to 20": 20, "20 to 30": 21, "30 to 40": 17, "40 to 50": 16, "50 to 60": 13, "60 to 70": 5, "70 to 80": 2, "80 to 90": 1, "90 to 100": 1, "over 100": 4}, "percent_of_heat_by_branch": {"1": 40, "2": 31, "3": 21, "4": 1, "5": 1, "6": 1, "7 to 24": 5}, "modes_that_carry_the_most_heat": [{"branch": 3, "at": "q = (1/11, 0, 0)", "equivalent_wavevectors": 2, "frequency_cm-1": 25, "speed_km_per_s": 4.5, "lifetime_ps": 62, "percent_of_heat": 3.1}, {"branch": 3, "at": "q = (0, 0, 1/5)", "equivalent_wavevectors": 2, "frequency_cm-1": 28, "speed_km_per_s": 4.5, "lifetime_ps": 52, "percent_of_heat": 3.1}, {"branch": 2, "at": "q = (1/11, 0, 0)", "equivalent_wavevectors": 2, "frequency_cm-1": 18, "speed_km_per_s": 2.8, "lifetime_ps": 130, "percent_of_heat": 2.6}, {"branch": 3, "at": "q = (0, 1/11, 0)", "equivalent_wavevectors": 2, "frequency_cm-1": 25, "speed_km_per_s": 4.5, "lifetime_ps": 50, "percent_of_heat": 2.6}, {"branch": 1, "at": "q = (0, 1/11, 1/5)", "equivalent_wavevectors": 4, "frequency_cm-1": 17, "speed_km_per_s": 2.0, "lifetime_ps": 130, "percent_of_heat": 2.5}, {"branch": 1, "at": "q = (1/11, 0, 1/5)", "equivalent_wavevectors": 4, "frequency_cm-1": 16, "speed_km_per_s": 2.0, "lifetime_ps": 130, "percent_of_heat": 2.4}, {"branch": 3, "at": "q = (1/11, 1/11, 0)", "equivalent_wavevectors": 4, "frequency_cm-1": 39, "speed_km_per_s": 4.8, "lifetime_ps": 22, "percent_of_heat": 2.2}, {"branch": 1, "at": "q = (1/11, 1/11, 1/5)", "equivalent_wavevectors": 8, "frequency_cm-1": 22, "speed_km_per_s": 2.2, "lifetime_ps": 53, "percent_of_heat": 2.2}], "heat_capacity_weighted_anharmonic_linewidth_percent_of_frequency": 5.7, "that_linewidth_without_four_phonon_scattering_percent": 3.6, "cubic_forces_at_classical_thermal_displacements_percent_of_harmonic": 29, "four_phonon_percent_of_heat_carrying_phonons_scattering": 24, "tunnelling_percent_of_conductivity": 6}, "structure": {"cell": {"a": 5.437, "b": 5.477, "c": 10.821}, "sites": [["Cu", "4c", 0, 0.25, 0.1101], ["Ga", "4c", 0, 0.25, 0.6216], ["Se", "4a", 0.7593, 0, 0.25], ["S", "4b", 0.25, 0.9949, 0]], "relaxed_in": "r²SCAN", "starting_structure": "a calculated one from the Materials Project"}, "ground_state": {"method": "r²SCAN", "program": "dft", "energy_above_hull_meV_per_atom": 8, "magnetic_order": "none"}, "notes_on_the_results": {"notes": ["The conductivity would be 31% higher without four-phonon scattering, and unchanged in the relaxation-time approximation.", "Our own correction for the longest sound waves, which phono3py's mesh samples poorly, gives 16% of the conductivity.", "Tunnelling isn't calculated again for the mean values without four-phonon scattering, with one isotope of each element and in grains, but is held at 0.18 W/(m K).", "By the fitted force constants, the lowest optical mode at Γ is 68 cm⁻¹, with 65% of its kinetic energy on Cu, 17% on Se and 10% on Ga; and the lowest mode of the waves that double the cell, at q = (1/2, 1/2, 0), is 58 cm⁻¹, with 42% of its kinetic energy on Cu, 42% on Se and 15% on Ga.", "At 600 K its phonons are strongly damped. Heat then also shifts their frequencies, which is left out, and can change the value by a third or more.", "A separate calculation of its harmonic spectrum, by frozen waves, found no imaginary mode at its own wavevectors."]}, "run_times": {"this_property": ["Drawing of randomly displaced supercells: 1 s on 4 vCPUs (AMD EPYC).", "r²SCAN single point, 78 runs: from 10 s (40 atoms, 12 k-points) to 91 s (40 atoms, 24 k-points) on 16 vCPUs, summing to 21 min.", "r²SCAN single point, 104 runs: from 17 s (24 atoms, 9 k-points) to 42 s (40 atoms, 2×2×2 k-mesh) on 4 vCPUs (AMD EPYC), summing to 55 min.", "r²SCAN DFPT permittivity and Born charges with their ground state (8 atoms, 128 k-points, 10×10×10 k-mesh for the density and further k-points of its own for the field's response): 82 s on 16 vCPUs (AMD EPYC).", "phono3py and FourPhonon, phonon Boltzmann transport with three-phonon scattering and randomly sampled four-phonon processes, after a fit of force constants to given forces (8 atoms, 1,210 three-phonon q-points): 3.5 min on 16 vCPUs (AMD EPYC).", "Together these used 11 vCPU-hours."]}}